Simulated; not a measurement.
{"formula": "MgZn3S4", "space_group": "I-42m", "property": "point defect", "of": {"defect": "Zn on S's site"}, "method": {"name": "HSE06 supercell at one k-point, with the atoms held where r²SCAN left them after a search in PBEsol, and corrected for its size", "program": "VASP 6.6.1, with our DFT code for the band gap and the permittivities, and pydefect 0.10.1 for the correction"}, "notes": ["Charges from +2 to −4 were calculated, in a supercell of 48 atoms whose images lie 10.2 Å apart. There, at one mean-value k-point, away from Γ, VASP relaxed 21 defect structures with PBEsol, and then, with r²SCAN, the best at each charge that the defect held. A relaxation stops, often at its first step in the second functional, once it is predicted to gain under 4 meV more in the first or 8 meV in the second, and that gain is counted. One that runs out of steps may have up to 50 meV left. The size correction (after Kumagai and Oba) uses a static permittivity of 7.9 to 8.0 by axis.", "Only the nearest neighbours are listed, so longer bonds may be left out.", "The remaining notes are on the crystal's structure and ground state.", "The gap in r²SCAN is typically 20 to 30% too narrow, by our tests."], "caution": "Some of these results are doubtful; see the notes after them.", "values": {"host_band_gap_eV": 3.62, "stable_charges": null, "transition_levels": [{"charges": "+2/+1", "above_valence_band_eV": 2.03, "below_conduction_band_eV": 1.59}, {"charges": "+1/0", "above_valence_band_eV": 2.15, "below_conduction_band_eV": 1.47}, {"charges": "0/-1", "above_valence_band_eV": 3.19, "below_conduction_band_eV": 0.43}]}, "structure": {"cell": {"a": 5.459, "c": 10.907}, "sites": [["Mg", "2a", 0, 0, 0], ["Zn", "2b", 0, 0, 0.5], ["Zn", "4d", 0, 0.5, 0.25], ["S", "8i", 0.2423, 0.2423, 0.3718]], "relaxed_in": "r²SCAN", "starting_structure": "a calculated one from the Alexandria database"}, "ground_state": {"method": "r²SCAN", "program": "our DFT code", "energy_above_hull_meV_per_atom": 17, "magnetic_order": "none"}, "notes_on_the_results": {"notes": ["VASP then ran HSE06 on five of the defect's structures and on the perfect cell, with the atoms held. Those are the states that were stable in r²SCAN or might become so, and the hybrid hasn't tested any other charge. The valence-band top is the perfect cell's highest level, moved by r²SCAN's step from its k-point to the true top, and the gap of 3.6 eV is HSE06's by our DFT code.", "The study in r²SCAN has these doubts. A separate search, for the crystal's doping limits, found this defect lower, with a formation energy at the valence-band top of −1.05 eV at a charge of +4. So which charges are stable isn't settled, nor is any level or energy that this undercuts. The hybrid ran only on its structures, so a level beside a charge of +4 isn't settled here either.", "As the Fermi level rises through the gap, the defect's charge seems to go from +2 to +1, then 0, then −1. (+2/+1) lies 2.03 eV above the valence-band top and 1.59 eV below the conduction-band bottom. (+1/0) lies 2.15 eV above the valence-band top and 1.47 eV below the conduction-band bottom. (0/−1) lies 3.19 eV above the valence-band top and 0.43 eV below the conduction-band bottom.", "Counting from the valence-band top, the study from r²SCAN's energies, in the same gap, has (+2/+1) at 1.89 eV; (+1/0) at 2.10 eV; (0/−1) at 3.07 eV.", "At a charge of −1, with one unpaired electron and 66% of the atoms' spin on three Zn, it has 3 Zn at 2.33 to 2.38 Å, 1 Mg at 2.67 Å and 1 S at 2.80 Å, where S had 3 Zn at 2.34 Å and 1 Mg at 2.43 Å, and lies 0.6 Å off the site, and one Zn atom has moved 0.9 Å off its site. At a charge of 0, it has 3 Zn at 2.33 to 2.50 Å, 1 S at 2.76 Å and 1 Mg at 2.80 Å, where S had 3 Zn at 2.34 Å and 1 Mg at 2.43 Å, and lies 0.6 Å off the site, and one Zn atom has moved 0.9 Å off its site. At a charge of +1, with one unpaired electron and 63% of the atoms' spin on three Zn, it has 3 Zn at 2.46 to 2.67 Å and 1 Mg at 2.88 Å, where S had 3 Zn at 2.34 Å and 1 Mg at 2.43 Å, and lies 0.6 Å off the site. At a charge of +2, it has 3 Zn at 2.67 Å and 3 S at 2.79 to 3.03 Å, where S had 3 Zn at 2.34 Å and 1 Mg at 2.43 Å (of which 1 Mg is now 3.52 Å away), and lies 1.1 Å off the site.", "The charge +1 is stable by only 0.06 eV, which is within this method's error, so it may not be stable at all. HSE06 often makes so wide a gap too narrow, by a few tenths of an eV or, in the widest, by over 2 eV, so levels may lie further from one edge or both than is given, and one just inside the true gap may be missed."], "on_the_method": {"known_error": "This sort of defect wasn't checked systematically, but donors' levels deeper than 0.1 eV were 0.3 eV from measured ones on average, and anion vacancies' 0.5 eV."}}, "run_times": {"this_property": ["Our DFT code, r²SCAN single point (8 atoms, 75 k-points): 7 s on 4 vCPUs (AMD EPYC).", "Our DFT code, HSE06 single point (8 atoms, 75 k-points): 20 s on 16 vCPUs (AMD EPYC).", "Our DFT code, r²SCAN single point with band energies (8 atoms, 147 k-points, bands at 4 k-points): 10 s on 4 vCPUs (AMD EPYC).", "Our DFT code, r²SCAN DFPT Γ-point phonons, permittivity and Born charges with their ground state (8 atoms, 5×5×5 k-mesh, further k-points of its own for the field's response): 21 s on 16 vCPUs (AMD EPYC).", "pydefect, finite-size charge corrections, 28 runs: 2 to 3 s each on 4 vCPUs, summing to 65 s.", "Its runs, timed or not, include those on the perfect crystal, and the semilocal search for the defect's structures."]}}